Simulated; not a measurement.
{"title": "On ScF₃(100) at its fivefold site, Hacac hands one acac to one Sc atom, and leaves with one of the surface's halogen atoms", "sort": "barrier of a ligand exchange", "process": "A model of a step in thermal atomic layer etching. Materials and reagents are varied systematically, so this pair needn't be a known or workable etch.", "equation": "F* + Hacac → acac* + HF", "notation": "A star marks what is bound to the surface. Each gas is the one written molecule, though some would condense or form dimers, as those of Al and Ga do strongly. acac is acetylacetonate.", "surface": "ScF₃(100) at its fivefold site. The reacting atom is one of the top Sc atoms, chosen for its low coordination. It starts with 5 F as neighbours, of which no F is terminal. Only paths that hand the ligand to that atom were searched.", "series": [{"series": "On fluorides and fluorinated surfaces, Hacac hands one acac to a metal atom, and leaves with one of the surface's halogen atoms", "what_changes": "the surface", "here": "ScF₃(100) at its fivefold site"}, {"series": "On ScF₃(100) at its fivefold site, a reagent hands one acac to one Sc atom, and leaves with one of the surface's halogen atoms", "what_changes": "the reagent", "here": "Hacac"}, {"series": "On ScF₃(100) at its fivefold site, HL hands one L to one Sc atom, and leaves with one of the surface's halogen atoms", "what_changes": "the ligand L", "here": "acac"}], "method": {"slab": "The slab was cut from the crystal, at r²SCAN+rVV10's lattice, as a stoichiometric and nonpolar one whose ending the learned potential PET-MAD chose. Both its sides were relaxed in r²SCAN+rVV10 before its lowest atoms were held. For this record DFT relaxed all but the 35 held atoms of the slab's 120 (Sc₃₀F₉₀), in a periodic cell of 12.72 by 12.72 Å at 90° (1.62 nm²) that is 27.5 Å high.", "dft": "Plane-wave PAW DFT, with a cutoff of 570 eV (around which the plane waves fade out), the Γ point alone, Gaussian smearing of 0.02 eV and a dipole correction. Each gas is one molecule in a box, at the same cutoff. Structures were converged on r²SCAN+rVV10's own forces, to 0.03 eV/Å unless a doubt says otherwise, by our optimiser, in which a learned potential only chooses the next point. Each energy is then a single point with a search for lower electronic states, magnetic ones included. The values in HSE06-D3(BJ), rev-vdW-DF2, RPBE and ωB97M-V are such single points on r²SCAN+rVV10's structures, and not those methods' own minima or saddles. RPBE has no dispersion term, so can put a state that dispersion binds, as it does a large adsorbed molecule, far too high.", "search": "Paths were searched with the potential PET-MAD (PET-MAD-S 1.6, learned from r²SCAN without spin), with D3(BJ) added. From 32 choices of reacting atoms it relaxed 212 poses with the bonds half made, tried to climb from 44 of them to saddles, and drove the bonds from 20 other starts, and found 8 paths, repeats included. The choices were of these sorts: H goes to a bridging F of the same Sc atom; H goes to a terminal F that isn't bonded to that Sc atom. 4 of the lowest paths were then tried in DFT. The record gives one that runs downhill from the gas if there is one, and otherwise the lowest, preferring those without side reactions. Each saddle has a negative curvature in DFT, and was followed down on both sides. A lower path, or another reaction altogether, may exist. Any barrier between the gas and the path's start wasn't searched for in DFT. Where a path's products lie above its saddle, it was ranked mostly by their energy in the potential. The potential also searched for deeper bound states, from about 30 starts in which the ligand had already passed.", "zero_point_terms": "They are harmonic, from the vibrations of 17 atoms at and around the reacting bonds, with all the others held. None is given for a value whose free molecule isn't wholly among those atoms.", "warnings": "The optimiser's points go through the program's interface for dynamics, which can warn of a trajectory's energy whenever the search jumps to an unrelated structure. A real change of electronic state at a given structure shows against its single point, and is then listed as a doubt."}, "known_errors": ["This sort missed our check against the temperatures at which chlorosilanes begin to exchange Cl for F on fluoride powders, which tests only an order. Over 14 cases, the path's highest point over the free reagent in r²SCAN+rVV10 put 16 of 22 like pairs (73%) in the measured order, where the mark was 75% and chance gives 50%. No other reagent or sort of surface was tested. Si(CH₃)₄, which doesn't react, lay above SiCl₄ on 5 of the 5 fluorides that have both values, where the mark was 5 of 6. No single step's measured barrier was found.", "A search with twice the effort and another seed led DFT to a highest saddle or a product over 0.1 eV lower in 8 of 28 repeated cases (by up to 1.19 eV), and to another sort of outcome in 3. On bare oxides alone, it found a lower one in 4 of 7. A finer k-mesh changed 14 cases' energies by 0.003 eV on average (0.4% of their mean size), and by at most 0.01.", "Molecules and crystals passed our check of the changes between like cases, against measured or tabulated enthalpies, which include the vibrations that these energies lack. r²SCAN+rVV10's mean errors, with their shares of the enthalpies' mean size, were 0.17 eV (5%) for 19 sublimations of halides, 0.10 eV (9%) for 13 gaseous dimers and adducts, 0.31 eV (33%) for 9 gas reactions that each exchange two to four F for Cl (half of it from InF₃ alone) and 0.33 eV (35%) for 4 reactions that form gaseous acetylacetonates. In the first two groups its values mostly lie above the enthalpies. On r²SCAN+rVV10's structures the four shares were 4, 8, 50 and 52% in HSE06-D3(BJ); 11, 10, 39 and 46% in rev-vdW-DF2; 43, 42, 41 and 53% in RPBE; 4, 5, 35 and 24% in ωB97M-V.", "Energies are electronic ones, extrapolated to no smearing, with no zero-point, thermal or entropy terms and no spin–orbit coupling. They hold for this slab and coverage, and the slab's size wasn't varied for this case."], "doubts": ["Some of these results are doubtful; see the notes after them."], "reacting_bonds": {"site_and_mechanism": "H goes to a terminal F that isn't bonded to that Sc atom", "bonds_to_form": ["O122–Sc23", "H121–F112"], "bonds_to_break": ["H121–O128"], "bonds_free_to_break_or_stay": ["F112–Sc24"]}, "outcome": "One saddle was found on the path. This path's largest rise is from the adsorbed complex to the products apart. Off this path, a larger rise is the leaving molecule's desorption (with any later settling of the surface), after the exchange, from the most strongly bound state that a separate search found.", "values": [{"quantity": "barrier", "definition": "The energy of the saddle less that of the adsorbed complex. The path itself starts 0.10 eV above the latter, and no barrier between those two was calculated.", "eV": {"r²SCAN+rVV10": 0.92, "HSE06-D3(BJ)": 1.06, "rev-vdW-DF2": 1.0, "RPBE": 1.4, "ωB97M-V": 1.01}, "agreement": "The slab's 4 methods with dispersion span 0.14 eV, or 15% of r²SCAN+rVV10's value.", "zero_point_term_to_add_eV": {"r²SCAN+rVV10": -0.1}}, {"quantity": "saddle's energy from the gas", "definition": "The energy of the saddle less that of the reactants apart. It's negative where the saddle lies below the gas's level.", "eV": {"r²SCAN+rVV10": -0.98, "HSE06-D3(BJ)": -0.75, "rev-vdW-DF2": -0.62, "RPBE": 0.66, "ωB97M-V": -0.93}, "agreement": "The slab's 4 methods with dispersion agree on the sign, and span 0.36 eV, or 37% of r²SCAN+rVV10's value. RPBE, without dispersion, has the opposite sign to r²SCAN+rVV10."}, {"quantity": "reverse barrier", "definition": "The energy of the saddle less that of the path's end.", "eV": {"r²SCAN+rVV10": 0.86, "HSE06-D3(BJ)": 1.0, "rev-vdW-DF2": 0.9, "RPBE": 1.15, "ωB97M-V": 0.95}, "agreement": "The slab's 4 methods with dispersion span 0.14 eV, or 16% of r²SCAN+rVV10's value.", "zero_point_term_to_add_eV": {"r²SCAN+rVV10": -0.03}}, {"quantity": "largest rise", "definition": "Each method's own largest rise from one state to a later one, between the reactants and the products, among the path's states that it calculated. In r²SCAN+rVV10 it's from the adsorbed complex to the products apart.", "eV": {"r²SCAN+rVV10": 1.03, "HSE06-D3(BJ)": 1.06, "rev-vdW-DF2": 1.0, "RPBE": 1.4, "ωB97M-V": 1.01}, "agreement": "The slab's 4 methods with dispersion span 0.06 eV, or 6% of r²SCAN+rVV10's value.", "zero_point_term_to_add_eV": {"r²SCAN+rVV10": -0.12}}, {"quantity": "adsorption energy", "definition": "The energy of the adsorbed complex less that of the reactants apart. It's negative where the gas binds, before it reacts. Only places near the reacting sites were searched.", "eV": {"r²SCAN+rVV10": -1.89, "HSE06-D3(BJ)": -1.81, "rev-vdW-DF2": -1.62, "RPBE": -0.74, "ωB97M-V": -1.94}, "agreement": "The slab's 4 methods with dispersion agree on the sign, and span 0.32 eV, or 17% of r²SCAN+rVV10's value. RPBE, without dispersion, has the same sign as r²SCAN+rVV10."}, {"quantity": "reaction energy", "definition": "The energy of the products apart less that of the reactants apart. It's negative where the step releases energy. The surface after was relaxed from this path's end, and may not be in its lowest form.", "eV": {"r²SCAN+rVV10": -0.86, "HSE06-D3(BJ)": -0.92, "rev-vdW-DF2": -0.71, "RPBE": -0.13, "ωB97M-V": -0.97}, "agreement": "The slab's 4 methods with dispersion agree on the sign, and span 0.26 eV, or 30% of r²SCAN+rVV10's value. RPBE, without dispersion, has the same sign as r²SCAN+rVV10."}, {"quantity": "reaction energy before anything leaves", "definition": "The energy of the path's end less that of the reactants apart.", "eV": {"r²SCAN+rVV10": -1.83, "HSE06-D3(BJ)": -1.75, "rev-vdW-DF2": -1.53, "RPBE": -0.49, "ωB97M-V": -1.88}, "agreement": "The slab's 4 methods with dispersion agree on the sign, and span 0.35 eV, or 19% of r²SCAN+rVV10's value. RPBE, without dispersion, has the same sign as r²SCAN+rVV10."}, {"quantity": "desorption energy of what leaves", "definition": "The energy of the products apart less that of the path's end. It includes the surface's relaxation afterwards, and no barrier to it was searched for.", "eV": {"r²SCAN+rVV10": 0.97, "HSE06-D3(BJ)": 0.83, "rev-vdW-DF2": 0.81, "RPBE": 0.36, "ωB97M-V": 0.91}, "agreement": "The slab's 4 methods with dispersion agree on the sign, and span 0.16 eV, or 16% of r²SCAN+rVV10's value. RPBE, without dispersion, has the same sign as r²SCAN+rVV10.", "zero_point_term_to_add_eV": {"r²SCAN+rVV10": -0.04}}, {"quantity": "energy of the deepest bound state that a separate search found", "definition": "From the reactants apart. The potential proposed it, and DFT relaxed it. The way into it wasn't calculated. In it the exchange is done, and the molecule that is to leave is still adsorbed. It has the bonds Sc23–O122 2.01, Sc24–O128 1.97, Sc25–F112 2.10, F112–H121 1.06 and F113–H121 1.25 Å.", "eV": {"r²SCAN+rVV10": -2.27, "HSE06-D3(BJ)": -2.18, "rev-vdW-DF2": -1.94, "RPBE": -0.93, "ωB97M-V": -2.33}, "agreement": "The slab's 4 methods with dispersion agree on the sign, and span 0.39 eV, or 17% of r²SCAN+rVV10's value. RPBE, without dispersion, has the same sign as r²SCAN+rVV10."}, {"quantity": "rise from that state", "definition": "The energy of the leaving gas and the surface after the step, less that state's. It is the leaving molecule's desorption (with any later settling of the surface), after the exchange, from the most strongly bound state that a separate search found. It matters only if the molecule reaches that state. The other values count from the path's own states.", "eV": {"r²SCAN+rVV10": 1.41, "HSE06-D3(BJ)": 1.26, "rev-vdW-DF2": 1.23, "RPBE": 0.8, "ωB97M-V": 1.35}, "agreement": "The slab's 4 methods with dispersion span 0.18 eV, or 13% of r²SCAN+rVV10's value."}], "rate_constants": {"about": "log₁₀ of rates in s⁻¹ over one saddle at one site, by harmonic transition-state theory. Each takes its method's energies, and r²SCAN+rVV10's quantum vibrations of the atoms that the zero-point terms cover, with those under 50 cm⁻¹ raised to that. The spread is that of the methods with dispersion. It isn't the whole error, since tunnelling, other paths, anharmonic motion and the other atoms' entropy are left out. None is given where a barrier is too low for the theory, or from a molecule that the method binds by under 3kT. They haven't been checked against measurements, and aren't rates of growth or etching.", "tables": [{"of": "From the adsorbed complex over the saddle. The molecule can desorb instead, so this doesn't rank gases by how readily they react. The products lie above this saddle, so the whole step can be far slower.", "rates": [{"celsius": 150, "log10_per_second": {"r²SCAN+rVV10": 2.3, "HSE06-D3(BJ)": 0.6, "rev-vdW-DF2": 1.4, "RPBE": -3.5, "ωB97M-V": 1.3}, "spread_in_decades": 1.7}, {"celsius": 250, "log10_per_second": {"r²SCAN+rVV10": 4.2, "HSE06-D3(BJ)": 2.8, "rev-vdW-DF2": 3.4, "RPBE": -0.5, "ωB97M-V": 3.3}, "spread_in_decades": 1.4}, {"celsius": 350, "log10_per_second": {"r²SCAN+rVV10": 5.4, "HSE06-D3(BJ)": 4.3, "rev-vdW-DF2": 4.8, "RPBE": 1.5, "ωB97M-V": 4.7}, "spread_in_decades": 1.1}]}, {"of": "Backwards from the path's end over the saddle. The molecule can desorb instead, so this doesn't rank gases by how readily they react.", "rates": [{"celsius": 150, "log10_per_second": {"r²SCAN+rVV10": 2.8, "HSE06-D3(BJ)": 1.1, "rev-vdW-DF2": 2.2, "RPBE": -0.7, "ωB97M-V": 1.7}, "spread_in_decades": 1.7}, {"celsius": 250, "log10_per_second": {"r²SCAN+rVV10": 4.7, "HSE06-D3(BJ)": 3.3, "rev-vdW-DF2": 4.2, "RPBE": 1.9, "ωB97M-V": 3.8}, "spread_in_decades": 1.4}, {"celsius": 350, "log10_per_second": {"r²SCAN+rVV10": 6.0, "HSE06-D3(BJ)": 4.8, "rev-vdW-DF2": 5.6, "RPBE": 3.6, "ωB97M-V": 5.3}, "spread_in_decades": 1.2}]}]}, "notes": ["The potential also found a route to the products apart with no saddle, whose top it puts at -1.1 eV, so the gas may be able to leave without crossing this one."], "states": {"about": "All of these are r²SCAN+rVV10's, unless a key names another method. An atom's number is its place in the cell, and a bonded neighbour is any atom within about 1.3 times the sum of the covalent radii, which at a saddle can be a mere contact. Energies count from the surface before the step, with any arriving gas far away. An imaginary wavenumber is from DFT's curvature along a direction that the optimiser's model gave, so its size is a lower limit. Stiff vibrations are the harmonic ones above 1300 cm⁻¹, of the atoms around the reacting bonds alone. A slab's gap and edges are those of the whole thin slab at its k-points, surface states and underside included, so they aren't the material's own. Where a molecule has no bound empty level, its LUMO is a state of its box. The dipole is the whole cell's, and is positive where its positive end is on top.", "in_order": [{"state": "the surface before the step", "is": "a minimum", "lengths_Å": {"F112–Sc24": 1.83}, "bonded_neighbours_Å": {"Sc23": "F70 1.92, F97 1.98, F98 1.99, F99 1.99, F92 1.99", "Sc24": "F112 1.83, F101 2.07, F94 2.07, F99 2.07, F100 2.07, F73 2.15", "F112": "Sc24 1.83"}, "bader_charges_e": {"Sc23": 2.27, "Sc24": 2.25, "F112": -0.69}, "gap_eV": {"r²SCAN+rVV10": 5.96, "HSE06-D3(BJ)": 7.66}, "band_edges_from_the_vacuum_eV": {"r²SCAN+rVV10": {"highest_filled": -10.08, "lowest_empty": -4.12}, "HSE06-D3(BJ)": {"highest_filled": -11.18, "lowest_empty": -3.52}}, "dipole_e_Å": 0.01}, {"state": "the arriving gas", "is": "a molecule of C₅H₈O₂", "lengths_Å": {"H121–O128": 1.03}, "stiff_vibrations_per_cm": [1336, 1555, 1634, 2609], "bonded_neighbours_Å": {"H121": "O128 1.03", "O122": "C123 1.25", "O128": "H121 1.03, C126 1.31"}, "bader_charges_e": {"H121": 0.64, "O122": -1.2, "O128": -1.2}, "homo_lumo_gap_eV": {"r²SCAN+rVV10": 4.08, "HSE06-D3(BJ)": 4.96}}, {"state": "the adsorbed complex", "is": "a minimum off the path, the lowest that was found with the gas whole, which may lie at another site", "energy_eV": -1.89, "lengths_Å": {"H121–O128": 0.98, "O122–Sc23": 2.05, "H121–F112": 1.8}, "stiff_vibrations_per_cm": [1384, 1449, 1530, 3438], "bonded_neighbours_Å": {"Sc23": "F70 2.02, F98 2.02, F92 2.03, F99 2.03, F97 2.04, O122 2.05", "F112": "Sc24 1.88", "H121": "O128 0.98", "O122": "C123 1.27, Sc23 2.05", "O128": "H121 0.98, C126 1.31"}, "bader_charges_e": {"Sc23": 2.27, "F112": -0.73, "H121": 0.66, "O122": -1.27, "O128": -1.19, "sum over the atoms from the gas": 0.12}, "gap_eV": {"r²SCAN+rVV10": 3.72, "HSE06-D3(BJ)": 4.58}, "dipole_e_Å": 1.09}, {"state": "the path's start", "is": "a minimum", "energy_eV": -1.79, "lengths_Å": {"O122–Sc23": 2.16, "H121–F112": 2.75, "H121–O128": 1.02, "F112–Sc24": 2.09}, "other_bonds_since_the_reactants": "Sc21–F112 and Sc24–O128 formed"}, {"state": "the saddle", "is": "a saddle", "energy_eV": -0.98, "lengths_Å": {"O122–Sc23": 2.06, "H121–F112": 1.13, "H121–O128": 1.21, "F112–Sc24": 2.16}, "angles_deg": {"O128–H121–F112": 142, "Sc24–F112–H121": 81}, "imaginary_wavenumber_per_cm": 252, "stiff_vibrations_per_cm": [1443, 1536, 1733], "bonded_neighbours_Å": {"Sc23": "F92 2.00, F70 2.02, F97 2.03, F98 2.04, F99 2.06, O122 2.06", "Sc24": "F99 1.99, F73 2.05, F94 2.07, F101 2.07, F100 2.10, F112 2.16, H121 2.27, O128 2.28", "F112": "H121 1.13, Sc24 2.16", "H121": "F112 1.13, O128 1.21, Sc24 2.27", "O122": "C123 1.27, Sc23 2.06", "O128": "H121 1.21, C126 1.30, Sc24 2.28"}, "bader_charges_e": {"Sc23": 2.27, "Sc24": 2.28, "F112": -0.75, "H121": 0.69, "O122": -1.26, "O128": -1.27}, "gap_eV": {"r²SCAN+rVV10": 3.56, "HSE06-D3(BJ)": 4.42}, "dipole_e_Å": 1.01}, {"state": "the path's end", "is": "a minimum", "energy_eV": -1.83, "lengths_Å": {"O122–Sc23": 2.06, "H121–F112": 1.07, "H121–O128": 1.3, "F112–Sc24": 3.63}, "stiff_vibrations_per_cm": [1394, 1592, 1651], "bonded_neighbours_Å": {"Sc23": "F70 2.00, F92 2.01, F97 2.01, F98 2.02, F99 2.08, O122 2.06", "Sc24": "F99 1.98, F94 2.00, F73 2.01, F100 2.06, F101 2.08, O128 2.12", "F112": "H121 1.07, Sc21 2.10", "H121": "F112 1.07", "O122": "C123 1.25, Sc23 2.06", "O128": "C126 1.33, Sc24 2.12"}, "bader_charges_e": {"Sc23": 2.28, "Sc24": 2.27, "F112": -0.75, "H121": 0.71, "O122": -1.26, "O128": -1.27}, "gap_eV": {"r²SCAN+rVV10": 3.81, "HSE06-D3(BJ)": 4.68}, "dipole_e_Å": 1.21, "other_bonds_since_the_reactants": "Sc21–F112 and Sc24–O128 formed"}, {"state": "the surface after the step", "is": "a minimum", "lengths_Å": {"O122–Sc23": 2.01}, "stiff_vibrations_per_cm": [1414, 1571], "bonded_neighbours_Å": {"Sc23": "O122 2.01, F70 2.02, F92 2.02, F98 2.03, F97 2.04, F99 2.06", "Sc24": "O128 1.97, F99 2.00, F94 2.05, F100 2.06, F73 2.07, F101 2.09", "O122": "C123 1.27, Sc23 2.01", "O128": "C126 1.28, Sc24 1.97"}, "bader_charges_e": {"Sc23": 2.27, "Sc24": 2.26, "O122": -1.26, "O128": -1.27}, "gap_eV": {"r²SCAN+rVV10": 3.52, "HSE06-D3(BJ)": 4.37}, "band_edges_from_the_vacuum_eV": {"r²SCAN+rVV10": {"highest_filled": -6.68, "lowest_empty": -3.16}, "HSE06-D3(BJ)": {"highest_filled": -7.14, "lowest_empty": -2.77}}, "dipole_e_Å": 1.04, "other_bonds_since_the_reactants": "Sc24–O128 formed"}, {"state": "the leaving gas", "is": "a molecule of HF", "lengths_Å": {"H121–F112": 0.92}, "stiff_vibrations_per_cm": [4093], "bonded_neighbours_Å": {"F112": "H121 0.92", "H121": "F112 0.92"}, "bader_charges_e": {"F112": -0.72, "H121": 0.72}, "homo_lumo_gap_eV": {"r²SCAN+rVV10": 9.74, "HSE06-D3(BJ)": 10.74}}]}, "structures": {"about": "Positions in Å of the reacting groups and the atoms that hold them, with the vacuum along +z. The minima and saddles are r²SCAN+rVV10's. The slab is periodic in its plane, so two bonded atoms may be printed a cell apart.", "the path's start": "Sc21 11.15 -3.75 15.87; Sc23 8.96 1.22 15.98; Sc24 7.90 -2.70 16.05; F70 8.91 1.41 14.02; F73 7.11 -2.64 14.17; F92 10.87 0.68 16.11; F94 9.35 -3.46 14.84; F97 9.48 3.13 16.24; F98 7.01 1.82 16.13; F99 8.46 -0.78 15.76; F100 5.81 -1.96 16.34; F101 7.01 -4.50 16.45; F112 9.63 -3.12 17.15; H121 8.39 -0.83 18.04; O122 8.69 0.70 18.07; C123 7.83 1.10 18.93; C124 7.91 2.50 19.40; C125 6.87 0.19 19.43; C126 6.84 -1.13 19.05; C127 5.86 -2.12 19.52; O128 7.77 -1.61 18.23; H129 7.00 2.81 19.91; H130 8.12 3.17 18.56; H131 8.77 2.58 20.07; H132 6.11 0.56 20.11; H133 5.03 -1.65 20.04; H134 6.35 -2.81 20.21; H135 5.49 -2.72 18.69", "the saddle": "Sc21 11.41 -3.85 15.87; Sc23 8.89 1.18 16.02; Sc24 7.71 -2.55 16.18; F70 8.89 1.44 14.02; F73 7.40 -2.88 14.18; F92 10.80 0.57 16.04; F94 9.48 -3.44 15.59; F97 9.52 3.10 16.22; F98 6.99 1.90 16.09; F99 8.23 -0.71 15.60; F100 5.70 -1.95 15.97; F101 7.00 -4.47 16.52; F112 9.18 -2.24 17.72; H121 8.29 -1.75 18.23; O122 8.58 0.71 18.01; C123 7.74 1.11 18.88; C124 7.97 2.45 19.50; C125 6.60 0.36 19.23; C126 6.26 -0.90 18.79; C127 4.88 -1.44 19.02; O128 7.08 -1.73 18.21; H129 7.12 2.79 20.08; H130 8.23 3.18 18.73; H131 8.86 2.37 20.14; H132 5.85 0.89 19.81; H133 4.12 -0.66 18.93; H134 4.81 -1.84 20.03; H135 4.68 -2.28 18.35", "the path's end": "Sc21 11.40 -3.84 15.99; Sc23 8.90 1.21 15.96; Sc24 7.66 -2.51 16.07; F70 8.90 1.51 13.99; F73 7.19 -2.86 14.15; F92 10.81 0.60 15.95; F94 9.46 -3.22 15.60; F97 9.52 3.09 16.28; F98 7.00 1.90 16.08; F99 8.15 -0.68 15.50; F100 5.74 -1.87 16.45; F101 6.99 -4.45 16.45; F112 10.61 -3.55 17.92; H121 9.68 -3.02 17.96; O122 8.70 0.50 17.88; C123 8.22 0.43 19.04; C124 7.93 1.71 19.76; C125 7.94 -0.81 19.69; C126 8.16 -2.07 19.21; C127 7.96 -3.28 20.06; O128 8.58 -2.33 17.97; H129 6.96 2.07 19.41; H130 8.67 2.46 19.49; H131 7.89 1.58 20.84; H132 7.57 -0.74 20.71; H133 7.65 -3.03 21.07; H134 8.89 -3.86 20.09; H135 7.22 -3.93 19.59", "the deeper bound state": "Sc23 8.89 1.17 15.98; Sc24 7.63 -2.53 16.21; Sc25 6.36 -6.37 15.97; F70 8.82 1.49 13.99; F73 7.61 -2.93 14.18; F92 10.82 0.57 15.81; F94 9.57 -3.22 16.27; F97 9.54 3.08 16.22; F98 6.97 1.86 16.13; F99 8.22 -0.72 15.55; F100 5.67 -1.88 16.14; F101 6.98 -4.48 16.41; F112 6.16 -7.15 17.91; F113 5.40 -9.32 17.97; H121 5.81 -8.14 17.99; O122 8.88 0.61 17.91; C123 9.19 0.41 19.12; C124 9.97 1.48 19.81; C125 8.86 -0.77 19.82; C126 8.20 -1.89 19.31; C127 7.93 -3.07 20.19; O128 7.79 -2.00 18.10; H129 9.61 2.46 19.51; H130 11.01 1.38 19.48; H131 9.94 1.38 20.90; H132 9.16 -0.82 20.85; H133 6.85 -3.24 20.23; H134 8.32 -2.94 21.20; H135 8.37 -3.96 19.74"}, "notes_on_the_results": {"doubts": ["Another proposed path, which might be lower, came to nothing in DFT. It reacted in another way first.", "At the path's start F112 has already moved 2.4 Å, and bonded to a new metal atom. That move's saddle wasn't sought, and may be the higher one."]}, "run_times": ["search for a molecule's low forms with the learned potential OrbMol-v2, 2 runs (2 to 15 atoms): 16 to 105 s each on 8 vCPUs (AMD EPYC).", "search for the step's paths with the learned potential PET-MAD and D3(BJ) (135 atoms): 4,856 s on 16 vCPUs (Intel Xeon).", "r²SCAN+rVV10 relaxation, with the learned potential PET-MAD choosing the steps, 12 runs (120 to 135 atoms): 54 to 266 s each on 16 vCPUs (AMD EPYC, Intel Xeon).", "r²SCAN+rVV10 single point, with a search for lower electronic states, 15 runs (120 to 135 atoms): 88 to 490 s each on 16 vCPUs (AMD EPYC, Intel Xeon, Intel Xeon 6975P-C).", "r²SCAN+rVV10 relaxation of a molecule in the DFT code, with the learned potential PET-MAD choosing the steps, 3 runs (2 to 15 atoms): 15 to 29 s each on 8 vCPUs (AMD EPYC, Intel Xeon).", "r²SCAN+rVV10 single point of a molecule in the DFT code, with a search for lower electronic states, 5 runs (2 to 15 atoms): 14 to 48 s each on 8 vCPUs (AMD EPYC, Intel Xeon).", "r²SCAN+rVV10 search for saddles and their ends in the DFT code, with the learned potential PET-MAD choosing the steps (135 atoms): 4,448 s on 16 vCPUs (Intel Xeon).", "rev-vdW-DF2 single point of a molecule in the DFT code, with a search for lower electronic states, 4 runs (2 to 15 atoms): 14 to 31 s each on 8 vCPUs (AMD EPYC).", "RPBE single point of a molecule in the DFT code, with a search for lower electronic states, 4 runs (2 to 15 atoms): 8 to 18 s each on 8 vCPUs (AMD EPYC).", "HSE06-D3(BJ) single point of a molecule in the DFT code, with a search for lower electronic states, 3 runs (2 to 15 atoms): 13 to 35 s each on 8 vCPUs (AMD EPYC).", "ωB97M-V single point of a molecule in the DFT code, with a search for lower electronic states, 3 runs (2 to 15 atoms): 36 to 111 s each on 8 vCPUs (AMD EPYC).", "rev-vdW-DF2 single point, with a search for lower electronic states, 4 runs (120 to 135 atoms): 55 to 226 s each on 16 vCPUs (AMD EPYC, Intel Xeon).", "RPBE single point, with a search for lower electronic states, 4 runs (120 to 135 atoms): 38 to 113 s each on 16 vCPUs (AMD EPYC, Intel Xeon).", "HSE06-D3(BJ) single point, with a search for lower electronic states, 3 runs (120 to 135 atoms): 437 to 1,057 s each on 16 vCPUs (AMD EPYC, Intel Xeon).", "ωB97M-V single point, with a search for lower electronic states, 2 runs (120 to 135 atoms): 2,180 to 4,123 s each on 16 vCPUs (Intel Xeon).", "rev-vdW-DF2 single points on 4 structures in the DFT code, with a search for lower electronic states (135 atoms): 324 s on 16 vCPUs (Intel Xeon 6975P-C).", "RPBE single points on 4 structures in the DFT code, with a search for lower electronic states (135 atoms): 182 s on 16 vCPUs (AMD EPYC).", "HSE06-D3(BJ) single points on 4 structures in the DFT code, with a search for lower electronic states (135 atoms): 2,250 s on 16 vCPUs (AMD EPYC).", "ωB97M-V single points on 4 structures in the DFT code, with a search for lower electronic states (135 atoms): 219 s on one H100.", "r²SCAN+rVV10 force constants by finite differences in the DFT code, 5 runs (120 to 135 atoms): 1,054 to 2,556 s each on 16 vCPUs (AMD EPYC, Intel Xeon).", "r²SCAN+rVV10 force constants by finite differences in the DFT code, 2 runs (2 to 15 atoms): 41 to 205 s each on 8 vCPUs (AMD EPYC).", "search for bound states with the learned potential PET-MAD and D3(BJ) (135 atoms): 331 s on 16 vCPUs (Intel Xeon).", "HSE06-D3(BJ) single point, with a search for lower electronic states (120 atoms): 24 s on one H100.", "ωB97M-V single point, with a search for lower electronic states (120 atoms): 54 s on one H200.", "search for low forms with the learned potential PET-MAD and D3(BJ) (133 atoms): 1,937 s on 16 vCPUs (AMD EPYC).", "a run of the DFT code that needed more memory (133 atoms): 1,104 s on 16 vCPUs (AMD EPYC).", "ωB97M-V single point, with a search for lower electronic states (133 atoms): 2,993 s on 32 vCPUs (AMD EPYC 9755).", "r²SCAN+rVV10 relaxation of a molecule in the DFT code, with the learned potential OrbMol-v2 choosing the steps, 2 runs (2 to 15 atoms): 12 to 28 s each on 16 vCPUs (AMD EPYC).", "HSE06-D3(BJ) single point of a molecule in the DFT code, with a search for lower electronic states (15 atoms): 13 s on one H200.", "ωB97M-V single point of a molecule in the DFT code, with a search for lower electronic states (15 atoms): 21 s on one H200."]}